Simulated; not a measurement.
{"formula": "Mg2Ru5AlB2", "space_group": "P4/mbm", "property": "Mössbauer parameters", "of": {"nucleus": "99Ru"}, "method": {"name": "r²SCAN", "program": "dft", "known_error": "In our tests its isomer shifts missed 11 measured ones by 0.06 mm/s on average, of a range of 1.9."}, "notes": ["The parameters are for atoms at rest. Velocities are for the γ ray of 89.4 keV. The coupling is eQVzz, for the excited level's tabulated quadrupole moment Q of +231 mb (Stone, IAEA, INDC(NDS)-0833, 2021). A site's number counts its element's sites in the structure's order.", "The hyperfine field rests on the calculated magnetic order, leaves out its orbital and dipolar parts, which can be as large, and isn't given as a value. In our tests on two oxides, with parallel spins, it was 0.9 and 2.9 times the measured one.", "The isomer shift is against Ru metal, from the density at the nucleus by a straight line that is fitted to the measured shifts of 11 sites. Four of those are complex ions, which we calculated in salts of our own choice. We haven't compared this nucleus's calculated couplings with measured ones.", "The gradients are those of the magnetic state, whose order, uneven filling of the orbitals or slight distortion can give a site a gradient or an asymmetry that the structure's symmetry forbids.", "Where the asymmetry is near 1, the signs and Vzz's axis say little."], "caution": "The crystal's structure or ground state is in some doubt; see the notes after the results.", "values": {"sites": {"Ru1": {"isomer_shift_mm_per_s": -0.23, "quadrupole_coupling_mm_per_s": 0.45, "Vzz_1e21_V_per_m2": 5.78, "asymmetry": 0.86, "Vzz_axis": "at right angles to c", "contact_hyperfine_field_T": null}, "Ru2": {"isomer_shift_mm_per_s": -0.31, "quadrupole_coupling_mm_per_s": 0.53, "Vzz_1e21_V_per_m2": 6.91, "asymmetry": 0.66, "Vzz_axis": "at right angles to c", "contact_hyperfine_field_T": null}}, "mean_isomer_shift_mm_per_s": -0.29}, "structure": {"cell": {"a": 9.352, "c": 2.923}, "sites": [["Mg", "4g", 0.1762, 0.6762, 0], ["Ru", "2c", 0, 0.5, 0.5], ["Ru", "8j", 0.0685, 0.214, 0.5], ["Al", "2a", 0, 0, 0], ["B", "4g", 0.3742, 0.8742, 0]], "relaxed_in": "r²SCAN", "starting_structure": "a calculated one from the Alexandria database"}, "ground_state": {"method": "r²SCAN", "program": "dft", "energy_above_hull_meV_per_atom": 89, "magnetic_order": "ferromagnetic"}, "notes_on_the_results": {"notes": ["At Ru1, a coarser mesh of k-points changes the quadrupole coupling by 0.02 mm/s.", "At Ru1 the calculation gives a contact hyperfine field of −5.0 T, counted as positive along the crystal's net spin moment.", "At Ru2 the calculation gives a contact hyperfine field of −6.6 T, counted as positive along the crystal's net spin moment.", "By Löwdin's projections, Ru1's d orbitals hold 7.45 electrons, and dxy + dx²−y² − (dxz + dyz)/2 − dz² is −0.40, with z along the axis of Vzz; Ru2's d orbitals hold 7.49 electrons, and dxy + dx²−y² − (dxz + dyz)/2 − dz² is −0.16, with z along the axis of Vzz. These counts move charge from anions to cations, so they compare only between sites with like neighbours, and to about 0.03 electron. A positive imbalance makes Vzz more positive, but uneven p orbitals, which aren't counted, often outweigh it.", "The remaining notes are on the crystal's structure and ground state.", "DFT often gives a metal weak moments that the real one lacks, so this one's may not be real.", "The ground state leaves out spin–orbit coupling, which is strong on Ru, and can change or remove the moments, and with them the order and any gap."]}, "run_times": {"this_property": ["r²SCAN single point with electric field gradients, 2 runs (20 atoms, spin-polarised): 65 s (352 k-points) and 80 s (700 k-points) on 16 vCPUs (Intel Xeon).", "r²SCAN single point (20 atoms, 360 k-points, spin-polarised): 73 s on 16 vCPUs (Intel Xeon).", "Together these used 58 vCPU-minutes."]}}